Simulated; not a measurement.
{"formula": "VRuIrPt", "space_group": "Pmmm", "property": "relaxed structure and formation energy", "method": {"name": "r²SCAN", "program": "dft", "known_error": "On alloys and other crystals with few anions or none in our tests, it missed measured formation enthalpies by 0.05 eV per atom and volumes by 1.5% on average. Its competing phases and elements may have used any of our builds. Put on one zero, their energies agreed within 0.13 meV per atom in nine of ten, but about one magnetic run in fifty ended in another state."}, "notes": ["A learned potential took the relaxation's first steps, and DFT finished it. No distortion of lower symmetry was looked for, except any that an order of spins or orbitals brings, so the crystal may be unstable against one.", "The values with spin–orbit coupling rest on a further run, with no atom moved. All the others leave it out.", "The hull is built from a list of measured and predicted phases of these elements, in the same method. Most of those were relaxed by a learned potential and then loosely by DFT, which in a few left the potential's cell as it was.", "In our tests the cohesive energies of 22 transition metals missed by 0.4 eV per atom on average, and a compound carries its elements' errors in proportion.", "The states at the Fermi level are averaged over about 0.1 eV.", "The formation energy is relative to bcc V, hcp Ru, fcc Ir and fcc Pt.", "Our list of phases has no other structure of this formula, so none was compared."], "values": {"formation_energy_eV_per_atom": -0.439, "energy_above_hull_meV_per_atom": 13, "cohesive_energy_eV_per_atom": 6.38, "band_gap_eV": 0.0, "states_at_fermi_level_per_eV_per_atom": 0.43, "unenhanced_sommerfeld_coefficient_mJ_per_K2_per_mol_of_atoms": 1.02, "density_g_per_cm3": 16.14, "volume_Å3_per_atom": 13.88, "magnetic_order": "none", "formation_energy_with_spin_orbit_eV_per_atom": -0.439, "band_gap_with_spin_orbit_eV": 0.0, "states_at_fermi_level_with_spin_orbit_per_eV_per_atom": 0.44, "dimensions_of_bonding": 3, "is_polar": false, "nearest_neighbours_Å": {"Ir–Pt": 2.68, "V–Ru": 2.68}, "neighbours": {"V": "4 Ru at 2.68 Å, 4 Ir at 2.70 Å and 4 Pt at 2.72 Å [cuboctahedron]", "Ru": "4 V at 2.68 Å, 4 Pt at 2.70 Å and 4 Ir at 2.72 Å [cuboctahedron]", "Ir": "4 Pt at 2.68 Å, 4 V at 2.70 Å and 4 Ru at 2.72 Å [cuboctahedron]", "Pt": "4 Ir at 2.68 Å, 4 Ru at 2.70 Å and 4 V at 2.72 Å [cuboctahedron]"}, "shortest_distances_of_other_pairs_Å": {"V–V": 3.76, "Ru–Ru": 3.76, "Ir–Ir": 3.76, "Pt–Pt": 3.76}, "lowest_mixture_of_other_formulas": [{"formula": "VIr3", "space_group": "P6_3/mmc", "share_of_atoms": 0.333, "formation_energy_eV_per_atom": -0.554, "structure_is_from": "the Materials Project"}, {"formula": "VPt2", "space_group": "Immm", "share_of_atoms": 0.25, "formation_energy_eV_per_atom": -0.615, "structure_is_from": "the Materials Project"}, {"formula": "Ru", "share_of_atoms": 0.25}, {"formula": "VPt", "space_group": "Pmma", "share_of_atoms": 0.167, "formation_energy_eV_per_atom": -0.678, "structure_is_from": "the Materials Project"}], "energy_above_that_mixture_meV_per_atom": 13}, "structure": {"cell": {"a": 3.762, "b": 3.817, "c": 3.866}, "sites": [["V", "1a", 0, 0, 0], ["Ru", "1f", 0.5, 0.5, 0], ["Ir", "1d", 0.5, 0, 0.5], ["Pt", "1g", 0, 0.5, 0.5]], "relaxed_in": "r²SCAN", "before_relaxation": {"source": "a calculated one from the Alexandria database", "space_group": "Pmmm", "cell": {"a": 3.799, "b": 3.842, "c": 3.893}, "sites": [["V", "1a", 0, 0, 0], ["Ru", "1f", 0.5, 0.5, 0], ["Ir", "1d", 0.5, 0, 0.5], ["Pt", "1g", 0, 0.5, 0.5]]}}, "notes_on_the_results": {"notes": ["The VIr₃ in the mixture lies 19 meV per atom below a measured form, which is in space group Pm-3m (COD 1538096).", "No lower state came from starting with parallel or opposed spins."]}, "run_times": {"relaxation_and_ground_state": ["The learned potential PET-OMat, first guess at the structure, which DFT may not use (4 atoms): 10 s on 4 vCPUs (AMD EPYC).", "r²SCAN single point, 13 runs: from 6 s (4 atoms, 588 k-points, light settings) to 23 s (8 atoms, 7×7×7 k-mesh, spin-polarised, light settings) on 4 vCPUs (AMD EPYC), summing to 2.5 min.", "r²SCAN relaxation (4 atoms, 686 k-points, 4 steps): 12 s on 4 vCPUs (AMD EPYC).", "r²SCAN relaxation (4 atoms, 3,744 k-points, 5 steps): 22 s on 16 vCPUs (AMD EPYC).", "r²SCAN single point with band energies (4 atoms, 784 k-points, bands at 559 k-points): 14 s on 4 vCPUs (AMD EPYC).", "r²SCAN single point with density of states (4 atoms, 2,662 k-points): 19 s on 4 vCPUs (AMD EPYC).", "r²SCAN+SOC single point with density of states (4 atoms, 2,662 k-points): 21 s on 16 vCPUs (AMD EPYC).", "Together these used 25 vCPU-minutes."]}}